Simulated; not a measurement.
{"formula": "Na5AuO2(CO3)", "space_group": "Pmm2", "property": "spin–orbit splittings at the band edges", "method": {"name": "r²SCAN with spin–orbit coupling", "program": "dft", "known_error": "In our tests on 11 semiconductors with no atom heavier than tellurium, r²SCAN's split-off energies were typically 5% under the measured ones (in Carrier and Wei, arXiv:cond-mat/0403409), while its gaps are usually too narrow, and its spin splittings have had only one test against measurement (Sakano et al., arXiv:1205.3005)."}, "notes": ["The bands, and so the gap, were made self-consistent with spin–orbit coupling, with no atom moved.", "Coordinates of k are in the reciprocal axes of the conventional cell.", "The remaining notes are on the crystal's structure and ground state.", "In our tests on compounds of Rh, Ir, Pd, Pt or Au with oxygen or a halogen, the gap in r²SCAN was typically 30 to 50% narrower than HSE06's, which may itself be too wide.", "With spin–orbit coupling a gap in r²SCAN is usually too narrow, so it needn't be nearer the real one than the gap without."], "structure": {"cell": {"a": 4.425, "b": 8.705, "c": 4.786}, "sites": [["Na", "1a", 0, 0, 0], ["Na", "2g", 0, 0.2649, 0.4588], ["Na", "2h", 0.5, 0.2454, 0.966], ["Au", "1b", 0, 0.5, 0.9571], ["C", "1c", 0.5, 0, 0.5378], ["O", "1c", 0.5, 0, 0.8064], ["O", "2g", 0, 0.2698, 0.9555], ["O", "2h", 0.5, 0.1296, 0.4057]], "relaxed_in": "r²SCAN", "starting_structure": "a calculated one, made by putting other elements into a structure from the Materials Project or the Crystallography Open Database and relaxing it with the learned potential PET-OMat"}, "values": {"r²SCAN_gap_without_the_coupling_eV": 2.14, "r²SCAN_gap_with_the_coupling_eV": 2.03, "valence_top_at": "Γ", "conduction_bottom_at": "zone-boundary point k = (0, 0, 0.5)", "valence_spin_splitting_meV": 0, "valence_spin_splitting_coefficient_α_eV_Å": "under 0.05", "conduction_spin_splitting_meV": 0, "conduction_spin_splitting_coefficient_α_eV_Å": "under 0.05"}, "ground_state": {"method": "r²SCAN", "program": "dft", "energy_above_hull_meV_per_atom": 32, "magnetic_order": "none"}, "notes_on_the_results": {"notes": ["Without the coupling, neither edge is a threefold level that lies clear of the other bands, so no split-off energy is given.", "Spins at the valence edge: the band's two branches lie within 1 meV of each other. Near Γ they have no splitting that is linear in k, or one with a coefficient under 0.05 eV Å. The fit gives about 0.030, which is too small to be resolved here.", "Spins at the conduction edge: the band's two branches lie within 1 meV of each other. Near the zone-boundary point k = (0, 0, 0.5) they have no splitting that is linear in k, or one with a coefficient under 0.05 eV Å."]}, "run_times": {"this_property": ["r²SCAN+SOC single point with band energies (12 atoms, 48 k-points, with a search for the band edges over many further k-points): 53 s on 16 vCPUs (Intel Xeon)."]}}